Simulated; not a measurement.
{"formula": "Ba2SrSeO6", "space_group": "Fm-3m", "property": "elastic stiffness", "method": {"name": "r²SCAN, from the stresses under strains of about 1% with the atoms relaxed, at 0 K", "program": "dft", "known_error": "In our tests of r²SCAN on semiconductors and insulators without moments, the bulk modulus was typically 6% from the measured one (167 crystals), and the shear modulus 4%, mostly too high (57)."}, "notes": ["The constants are the independent ones, in Voigt's notation.", "The first three moduli are a polycrystal's, as Hill's means of Reuss's and Voigt's bounds, and they give the sound speeds and the Debye temperature. The hydrostatic bulk modulus is a single crystal's, in the limit of zero pressure. The minimum conductivity is Cahill's estimate of what vibrations alone would carry in the same solid fully disordered, at high temperature, and isn't the crystal's.", "An elastically stable crystal can still have unstable vibrations.", "The remaining notes are on the crystal's structure and ground state.", "The gap in r²SCAN is typically 20 to 30% too narrow, by our tests."], "structure": {"cell": {"a": 8.379}, "sites": [["Ba", "8c", 0.25, 0.25, 0.25], ["Sr", "4a", 0, 0, 0], ["Se", "4b", 0.5, 0.5, 0.5], ["O", "24e", 0.2838, 0, 0]], "relaxed_in": "r²SCAN", "starting_structure": "a calculated one from the Materials Project"}, "values": {"bulk_modulus_GPa": 116, "shear_modulus_GPa": 60.0, "young_modulus_GPa": 154, "poisson_ratio": 0.28, "elastically_stable": true, "elastic_constants_GPa": {"C11": 231, "C12": 59.1, "C44": 47.0}, "density_g_per_cm3": 6.07, "hydrostatic_bulk_modulus_GPa": 116, "bulk_modulus_bounds_GPa": [116, 116], "shear_modulus_bounds_GPa": [57.4, 62.6], "universal_anisotropy_index": 0.45, "bulk_over_shear_modulus": 1.94, "young_moduli_along_x_y_z_GPa": [207, 207, 207], "linear_compressibilities_along_x_y_z_per_TPa": [2.86, 2.86, 2.86], "longitudinal_sound_speed_km_per_s": 5.69, "transverse_sound_speed_km_per_s": 3.14, "mean_sound_speed_km_per_s": 3.5, "debye_temperature_K": 426, "minimum_lattice_thermal_conductivity_W_per_m_K": 1.1}, "ground_state": {"method": "r²SCAN", "program": "dft", "energy_above_hull_meV_per_atom": 0, "magnetic_order": "none"}, "run_times": {"this_property": ["r²SCAN relaxation in a fixed cell for the elastic constants, 2 runs (10 atoms, 5×5×5 k-mesh): 3 s (3 steps) and 4 s (4 steps) on one H100 GPU."]}}